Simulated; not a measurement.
{"formula": "CaPd", "space_group": "Cmcm", "property": "relaxed structure and formation energy", "method": {"name": "r²SCAN", "program": "dft", "known_error": "On alloys and other crystals with few anions or none in our tests, it missed measured formation enthalpies by 0.05 eV per atom and volumes by 1.5% on average. Its competing phases and elements may have used any of our builds. Put on one zero, their energies agreed within 0.13 meV per atom in nine of ten, but about one magnetic run in fifty ended in another state."}, "notes": ["A learned potential took the relaxation's first steps, and DFT finished it. No distortion of lower symmetry was looked for, except any that an order of spins or orbitals brings, so the crystal may be unstable against one.", "The hull is built from a list of measured and predicted phases of these elements, in the same method. Most of those were relaxed by a learned potential and then loosely by DFT, which in a few left the potential's cell as it was.", "In our tests the cohesive energies of 22 transition metals missed by 0.4 eV per atom on average, and a compound carries its elements' errors in proportion.", "The states at the Fermi level are averaged over about 0.1 eV.", "The formation energy is relative to fcc Ca and fcc Pd (ferromagnetic in r²SCAN, unlike the real metal; the moments lower that metal by about 10 meV per Pd atom)."], "caution": "Some of these results are doubtful; see the notes after them.", "structure": {"cell": {"a": 3.928, "b": 10.751, "c": 4.393}, "sites": [["Ca", "4c", 0, 0.1398, 0.25], ["Pd", "4c", 0, 0.4229, 0.25]], "relaxed_in": "r²SCAN", "before_relaxation": {"source": "a calculated one from the Alexandria database", "space_group": "Cmcm", "cell": {"a": 3.9, "b": 10.819, "c": 4.468}, "sites": [["Ca", "4c", 0, 0.1396, 0.25], ["Pd", "4c", 0, 0.4215, 0.25]]}}, "values": {"formation_energy_eV_per_atom": -0.67, "energy_above_hull_meV_per_atom": 0, "cohesive_energy_eV_per_atom": 3.76, "band_gap_eV": 0.0, "states_at_fermi_level_per_eV_per_atom": 0.3, "unenhanced_sommerfeld_coefficient_mJ_per_K2_per_mol_of_atoms": 0.71, "density_g_per_cm3": 5.24, "volume_Å3_per_atom": 23.19, "magnetic_order": "none", "dimensions_of_bonding": 3, "is_polar": false, "nearest_neighbours_Å": {"Pd–Pd": 2.75, "Ca–Pd": 3.02}, "neighbours": {"Ca": "7 Pd (4 at 3.02, 1 at 3.04 and 2 at 3.05 Å) and 6 Ca (2 at 3.72 and 4 at 3.78 Å)", "Pd": "2 Pd at 2.75 Å and 7 Ca (4 at 3.02, 1 at 3.04 and 2 at 3.05 Å)"}, "lowest_mixture_of_other_formulas": [{"formula": "Ca5Pd4", "space_group": "Pnma", "share_of_atoms": 0.75, "formation_energy_eV_per_atom": -0.642, "structure_is_by_analogy": true}, {"formula": "CaPd2", "space_group": "Fd-3m", "share_of_atoms": 0.25, "formation_energy_eV_per_atom": -0.716, "structure_is_from": "the Materials Project"}], "energy_above_that_mixture_meV_per_atom": -10}, "notes_on_the_results": {"notes": ["Another structure of this formula, one built by analogy with a form of YbPd, in space group Pnma, lies 2 meV per atom above the crystal, which counts as a tie, and has nearly the same volume.", "Another structure of this formula, one from the Materials Project in space group Pm-3m, lies 11 meV per atom above the crystal.", "The relaxed crystal is itself among the listed phases, one built by analogy with a form of EuPd.", "No lower state came from starting with parallel spins."]}, "run_times": {"relaxation_and_ground_state": ["The learned potential PET-MAD, first guess at the structure, which DFT may not use (4 atoms): 11 s on 4 vCPUs (Intel Xeon).", "r²SCAN single point, 4 runs (4 atoms): from 6 s (320 k-points, light settings) to 12 s (320 k-points, spin-polarised, light settings) on 4 vCPUs (AMD EPYC), summing to 34 s.", "r²SCAN relaxation (4 atoms, 420 k-points, 5 steps): 15 s on 4 vCPUs (AMD EPYC).", "r²SCAN relaxation (4 atoms, 2,352 k-points, 5 steps): 19 s on 16 vCPUs (AMD EPYC).", "r²SCAN single point with band energies, 3 runs (4 atoms, 480 k-points): from 7 s (bands at 18 k-points) to 15 s (bands at 369 k-points) on 4 vCPUs (AMD EPYC), summing to 32 s.", "r²SCAN single point with band energies (4 atoms, 480 k-points, bands at 1,286 k-points): 13 s on 16 vCPUs (AMD EPYC).", "Together these used 15 vCPU-minutes."]}}